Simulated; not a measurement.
{"film": "amorphous InGaZnO₄", "defect": "one H in an oxygen vacancy", "method": "Plane-wave PAW DFT in VASP 6.6.1, with the potentials In_d, Ga_d_GW, Zn, O and H, at 450 eV, in a periodic amorphous cell of about 72 metal atoms, made self-consistent at the one k-point (¼, ¼, ¼). Each run begins with a rough one in PBEsol, which in a charged cell gives a BRMIX warning, as it starts from neutral atoms. Every run is a single point at a structure that r²SCAN relaxed in our DFT code, in a cell that a learned potential had quenched. A defect's structure is a minimum from a search about one site. It needn't be the lowest there, nor its charge the stable one. The cell has one defect for about 100 O, and a uniform background cancels any charge. Its O are matched to the perfect film's by the least movement, which also names any vacant site, and a distance from the defect is from the nearest of that site and its H. r²SCAN and LAK are meta-GGAs, and HSE06 is a screened hybrid. A shift is a core electron's binding energy, as XPS sees it, less its element's mean in the perfect cell. An initial-state shift has no hole, and is that of the depth of r²SCAN's 1s level, for the metals too. A shift with the hole comes from the cost in total energy of taking an electron from one atom's O 1s, In 3d, Ga 2p or Zn 2p shell and out of the cell, while the valence electrons relax, without spin, and the atoms and the other core electrons are held. That cost less the 1s level's depth is set against its mean over eight O, or two atoms of that metal, drawn at random from the perfect cell, and the difference is added to the initial-state shift. A defect's cell is aligned with the perfect one on the levels of the half of the atoms that lie furthest from the defect. The atoms described are any hydroxyl's O, the nearest metal to any H on metal and, where electrons are trapped, the nearby metal or pair of metals whose spheres gain most s electrons in r²SCAN. Beside an H, those must also match the metals that hold the electrons in our DFT code. If that leaves no O or no metal, the most changed one is added, which is that within 4 Å whose 1s level the defect moves most, up or down. In, Ga and Zn count as bonded to O within 2.65, 2.35 and 2.5 Å, and to H within 2.45, 2.2 and 2.25, and H to O within 1.3.", "film's_making": "The film is modelled by 8 cubic, periodic and stoichiometric cells of 168 atoms, with no surface and no hydrogen of their own. A learned potential cooled each from a melt, at 10 K/ps from 1,900 to 700 K, at no pressure. r²SCAN relaxed the cells to zero pressure, though a cube keeps a shear stress of about 1 GPa, and aged them: it put a vacancy (neutral, and +2) or a proton at each O, or a hydride beside each metal atom, relaxed, undid that and relaxed again, and kept any form that was over 0.04 eV lower with no O–O or metal–metal bond. A wider search can still find lower ones. A sputtered or ALD film isn't made so, and its structure may differ.", "known_errors": "An initial-state shift can have the wrong sign beside a defect: in our first 450 or so defects, r²SCAN's hole added 0.4 to 1.0 eV at a hydroxyl, and took 0.3 to 1.0 eV from a metal with trapped electrons, 0.2 ± 0.1 from a hydride's metal and 0.1 ± 0.2 from an O beside a vacancy. Beside a charged defect that was alone, with no free carriers, the shifts would be roughly 0.2 eV higher for each positive charge and lower for each negative one, which can be 100% of them, and that isn't added. The few drawn atoms leave the zero of the shifts with a hole unsure by about 0.04 eV, or 8% of a shift of 0.5 eV. In five defects' cells, a cutoff of 600 eV or four k-points moved r²SCAN's shifts by at most 0.01 eV, or 2% of their mean size. Between gases, such shifts were within about 5% of those of PySCF with all electrons, though each metal had only two or three gases. No larger cell was tried, and no second code has repeated a film.", "lab_check": "Against hydroxyls' measured O 1s shifts in eight crystalline hydroxides and oxyhydroxides, r²SCAN's were 14% (0.16 eV) off on average, mostly too small, which passes our bar of 25%. LAK's and HSE06's were 12% off. In amorphous InGaZnO₄, ZnGa₂O₄ and ZnAl₂O₄, seven separations of O 1s from a metal's line, less the same in that metal's own oxide, were 92% (0.23 eV) off in r²SCAN, which misses that bar, though the sources themselves scatter by 0.1 to 0.3 eV. The shifts of metal–metal bonds in GaSe and InSe had the right sign and were 33% too small, but are too few for a test. No shift at a vacancy or a hydride was checked.", "series": "XPS shifts: single H atoms in oxygen vacancies in amorphous InGaZnO₄", "cell": {"name": "cell 6, site 132", "atoms_with_no_defect": "In24 Ga24 Zn24 O96", "side_Å": 12.75, "film's_density_g/cm³": 5.84}, "charge": "+1", "hydrogen_is": "H on metal", "metals_about_the_vacant_site_in_the_perfect_film": "GaZn3", "atoms_within_4_Å_of_the_defect_or_described_below,_by_their_numbers_in_this_cell,_xyz_in_Å": "the vacant site: 0.24 0.02 0.09; H 167: 0.00 0.00 0.00; Zn 71: -1.39 -0.90 -0.07; Zn 63: 0.20 0.61 -1.59; Zn 55: 1.89 -1.78 1.02; O 132: 0.13 -0.90 -2.77; O 112: -1.00 1.08 2.62; Ga 45: -1.05 2.47 1.36; O 75: -2.44 1.76 0.37; O 98: 0.91 -1.51 2.64; O 86: 1.92 1.37 2.23; O 117: -1.31 1.77 -2.14; O 134: -1.24 -2.68 -0.98; O 81: 1.45 2.08 -2.03; O 93: 1.69 -2.79 -0.68; O 125: -3.00 -0.49 -1.19; O 150: 0.24 3.28 0.38; O 72: -2.51 -1.58 1.41; In 19: -1.17 -1.11 2.94; O 137: 3.53 -0.62 0.81; Ga 41: -2.92 1.35 -1.34; Ga 34: 3.39 1.24 1.17; Zn 70: 3.13 0.95 -2.13; In 22: -1.91 -1.75 -2.88; In 20: 1.86 -1.98 -2.82; O 76: 3.60 1.97 -0.53; Zn 54: 2.00 -0.10 3.60; Ga 39: 0.17 -3.96 -0.47", "atoms": [{"line": "O 1s of atom 86", "is": "the most changed O within 4 Å", "neighbours_(and_how_many_O_each_metal_has)": "Ga at 1.82 Å (4 O), Zn at 1.91 Å (4 O), Zn at 2.01 Å (4 O)", "from_the_defect_Å": 3.04, "in_the_perfect_film": "Ga at 1.87 Å (4 O), Zn at 1.96 Å (4 O), Zn at 2.14 Å (4 O), Ga at 2.24 Å (5 O)", "moved_from_there_Å": 0.16, "initial-state_shift_in_r²SCAN_eV": -0.48, "of_which_the_change_from_the_perfect_film_eV": -0.65, "shift_with_the_hole_eV": {"r²SCAN": -0.41, "LAK": -0.4, "HSE06": -0.46}}, {"line": "Zn 2p of atom 71", "is": "the nearest metal to an H on metal", "neighbours": "O at 1.98, 2.00 and 2.01 Å; H at 1.65 Å; nearest metal Zn at 2.66 Å", "from_the_defect_Å": 1.65, "in_the_perfect_film": "O at 1.94, 1.99, 1.99 and 1.99 Å; nearest metal Zn at 2.93 Å", "moved_from_there_Å": 0.11, "initial-state_shift_in_r²SCAN_eV": 0.81, "of_which_the_change_from_the_perfect_film_eV": 0.62, "shift_with_the_hole_eV": {"r²SCAN": 0.41, "LAK": 0.41, "HSE06": 0.42}}], "other_atoms_within_4_Å": {"columns": "the atom (and its neighbours), its distance from the defect in Å, its initial-state shift in r²SCAN, and the change in that from the perfect film, in eV", "rows": ["Zn 63 (3 O and 1 H, was 4 O) 1.71 0.83 0.68", "Zn 55 (4 O) 2.62 0.46 0.26", "O 132 (In2Zn) 2.92 -0.35 -0.01", "O 112 (InGa2) 3.00 -0.26 0.03", "Ga 45 (4 O, was 5 O) 3.01 0.03 -0.06", "O 75 (Ga2Zn) 3.03 -0.54 0.00", "O 98 (InZn3) 3.04 0.22 0.14", "O 117 (In2GaZn) 3.07 0.44 0.06", "O 134 (In2GaZn) 3.11 -0.39 -0.06", "O 81 (InGaZn3) 3.19 0.47 0.24", "O 93 (In2GaZn) 3.25 0.54 0.03", "O 125 (In2GaZn) 3.27 0.08 -0.04", "O 150 (In2Ga, was In2Ga2) 3.28 -0.14 -0.05", "O 72 (In3Zn) 3.28 0.05 0.02", "In 19 (5 O) 3.35 -0.02 0.13", "O 137 (InGaZn2) 3.43 0.73 0.02", "Ga 41 (4 O) 3.49 -0.19 -0.10", "Ga 34 (4 O) 3.55 0.06 -0.15", "Zn 70 (4 O) 3.76 0.52 0.09", "In 22 (6 O) 3.87 -0.08 -0.03", "In 20 (5 O) 3.89 0.34 0.03", "O 76 (Ga2Zn) 3.93 0.26 0.16", "Zn 54 (4 O) 3.93 -0.53 -0.22", "Ga 39 (5 O) 4.00 0.08 -0.03"]}, "initial-state_shifts_in_r²SCAN_of_the_cell's_95_O": {"mean_change_from_the_perfect_film_of_the_14_within_4_Å_eV": -0.01, "greatest_eV": {"here": 0.84, "at_the_same_sites_in_the_perfect_film": 0.78}, "number_over_+0.8_eV": {"here": 1, "at_the_same_sites_in_the_perfect_film": 0}}, "rough_addition_to_the_shifts_beside_the_defect_if_it_were_alone,_with_no_background_or_free_carriers,_as_a_point_charge_in_the_film's_calculated_static_permittivity_eV": 0.2, "mean_seconds_for_one_hole_on_16_vCPUs,_with_the_last_two_starting_from_r²SCAN's_orbitals": {"the start in PBEsol": 256, "r²SCAN": 384, "LAK": 462, "HSE06": 2540}, "run_times": ["r²SCAN ground state, with core levels and field gradients, in VASP, 2 runs (168 atoms): 497 to 601 s each on 16 vCPUs (Intel Xeon).", "single points with a core hole in r²SCAN, then LAK, then HSE06, in VASP, 2 runs (168 atoms): 3,582 to 3,706 s each on 16 vCPUs (AMD EPYC, Intel Xeon).", "LAK ground state, with core levels and field gradients, in VASP (168 atoms): 645 s on 16 vCPUs (Intel Xeon).", "HSE06 ground state, with core levels and field gradients, in VASP (168 atoms): 3,023 s on 16 vCPUs (AMD EPYC)."]}